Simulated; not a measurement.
{"formula": "VCo4Zn3", "space_group": "I4/mmm", "property": "plasma frequency and Fermi velocity", "method": {"name": "r²SCAN", "program": "The DFT code and BoltzTraP2 26.3.1", "known_error": "In our tests on 28 metals, its plasma frequencies missed the measured ones by 13% in the median and were mostly too high, most of all in the magnets Fe and FeSn, at 1.7 and 2.6 times the measured."}, "notes": ["BoltzTraP2 interpolated the bands from 3366 irreducible k-points. The sums over the Fermi surface are at 300 K, without spin–orbit coupling, averaged over magnetic domains. The plasma frequency is Drude's, unscreened. All electrons are taken to have one mean free path λ, which isn't calculated. Correlations that make electrons heavier are left out.", "These are the figures of the magnetic order that is given, and can change much with that order.", "The remaining notes are on the crystal's structure and ground state.", "r²SCAN puts the magnetic metals Cr, Fe and Co too low in energy beside many of their compounds, so one that has been made can seem unstable, most of all where that element is among its competing phases.", "r²SCAN can give a metal moments that are too large, or that the real one lacks, and can choose the wrong order."], "caution": "The crystal's structure or ground state is in some doubt; see the notes after the results.", "structure": {"cell": {"a": 4.058, "c": 11.406}, "sites": [["V", "2a", 0, 0, 0], ["Co", "8g", 0, 0.5, 0.1221], ["Zn", "2b", 0, 0, 0.5], ["Zn", "4e", 0, 0, 0.2507]], "relaxed_in": "r²SCAN", "starting_structure": "a calculated one from the Alexandria database"}, "values": {"plasma_frequency_eV": 2.4, "rms_fermi_velocity_1e5_m_per_s": 2.49, "resistivity_times_mean_free_path_1e-16_ohm_m2": 23.2, "lowest_plasma_frequency_eV": 1.56, "highest_plasma_frequency_eV": 2.73, "resistivity_times_mean_free_path_along_best_axis_1e-16_ohm_m2": 19.2, "resistivity_times_mean_free_path_along_worst_axis_1e-16_ohm_m2": 40.0}, "ground_state": {"method": "r²SCAN", "program": "dft", "energy_above_hull_meV_per_atom": 67, "magnetic_order": "antiferromagnetic"}, "notes_on_the_results": {"notes": ["The plasma frequency is 2.73 eV in the ab plane and 1.56 along c, with a root mean square of 2.40. On their own k-mesh, these sums have 0.42 states per eV and atom at the Fermi level.", "The resistivity times λ is 19.2 × 10⁻¹⁶ Ω m² in the ab plane and 40.0 along c, with a harmonic mean of 23.2.", "The remaining notes are on the crystal's structure and ground state.", "In its magnetic order, a distortion strains the crystal by up to 2.1%, which is averaged out in the structure that is given."]}, "run_times": {"this_property": ["r²SCAN single point with band energies, 19 runs (16 atoms, 600 k-points, spin-polarised): from 29 s (bands at 83 k-points) to 97 s (bands at 416 k-points) on 16 vCPUs (AMD EPYC), summing to 24 min.", "BoltzTraP2, band interpolation and Boltzmann transport, 4 runs (16 atoms, 12 bands): from 5 s (83 irreducible k-points) to 11 s (1,248 irreducible k-points) on 4 vCPUs (AMD EPYC), summing to 26 s.", "BoltzTraP2, band interpolation and Boltzmann transport (16 atoms, 12 bands, 3,366 irreducible k-points): 93 s on 32 vCPUs (AMD EPYC).", "Together these used 7.1 vCPU-hours."]}}